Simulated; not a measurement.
{"material": "amorphous Ge₁₆In₁₃Se₇₁", "family": "selector and phase-change alloys", "design": {"base": "Se", "second": "Ge", "second_percent": 16, "third": "In", "third_percent": 13, "fourth": null, "fourth_percent": 0}, "nominal_atomic_percent": {"Ge": 16.0, "In": 13.0, "Se": 71.0}, "method": "One cell of this glass, which learned potentials quenched from the melt and DFT then relaxed. One cell's values scatter about the glass's. The melts were cooled under a load, which was chosen to bring six trial glasses near their measured densities. So fast a quench leaves more disorder than a real glass has, and the composition may really crystallise or unmix. VASP then calculated the cells in r²SCAN+rVV10 at one k-point, without spin. A cell counts as relaxed if no force is over 0.15 eV/Å. A learned potential proposes how the ions follow a strain or a field, and directions in which it slides are pinned. That can leave one cell's modulus a fifth too high. The moduli are Voigt's averages, an upper bound. Neighbours are counted within 0.4 Å of the sum of their covalent radii but not across four-membered rings, and their means are over the atoms. The mean bond length averages each kind of bond's median. The formation energy is from the elements' crystals and molecules, whose runs had their own cutoff and k-meshes, with no correction. The electrons' responses are plain r²SCAN's. The spectrum is of independent electrons on a finer mesh, with the empty bands raised by HSE06's shift. Tauc's line is fitted where α is 100,000 to 400,000 per cm. The index is at 1550 nm, from that spectrum alone. The index leaves out the defects' absorption, below the Tauc gap or under 0.25 eV in r²SCAN. A nearly gapless cell's index can be a fifth from the others'.", "check_against_measurements": {"summary": "Against measurements on chalcogenide films and glasses, this method's mean error, and its root-mean-square error in a change, were: density 3% low and 4% (32 cases, and 1 with no value); Young's modulus 14% low and 20% (32 cases); index 7% high and 11% (18 cases); dielectric constant κ 4% high and 24% (8 cases, and 2 with no value); Tauc gap 22% low and 29% (27 cases). Over amorphous materials of all sorts, they were 1% high and 2% for 50 bond lengths, and 1% high and 13% for 53 coordination numbers. Between like materials the Tauc gap did no better than predicting no change. There were too few cases to judge dielectric constant κ. No formation energy or thermal conductivity was compared.", "properties": {"density": {"bar": "met", "least_change_taken_as_resolved": "10%"}, "Young's modulus": {"bar": "missed, with an error in a change of 20%, against a bar of 13% and 44% for predicting no change", "least_change_taken_as_resolved": "22%"}, "refractive index": {"bar": "missed, with an error in a change of 11%, against a bar of 3.5% and 22% for predicting no change", "least_change_taken_as_resolved": "13%"}, "mean bond length": {"bar": "missed, with an error in a change of 2.7% among films, against a bar of 2% and 22% for predicting no change", "least_change_taken_as_resolved": "4%"}, "mean coordination number": {"bar": "missed, with an error in a change of 13% (15% among films), against a bar of 10% and 69% for predicting no change", "least_change_taken_as_resolved": "17%"}}, "failed": {"Tauc gap, between like materials": "an error in a change of 29%, against a bar of 9% and 24% for predicting no change"}}, "atoms_in_the_cell": {"Ge": 16, "In": 14, "Se": 73}, "density_g_per_cm3": 4.748, "youngs_modulus_gpa": 22.509, "mean_coordination": 2.816, "mean_bond_length_angstrom": 2.51, "formation_energy_ev_per_atom": -0.266, "bulk_modulus_gpa": 15.688, "shear_modulus_gpa": 8.926, "failures": [], "structure_from_the_learned_potential": {"cubic_cell_side_angstrom": 14.434, "positions_angstrom": {"Ge": [[0.535, 9.045, 4.804], [0.219, 1.779, 5.063], [2.166, 6.658, 7.098], [12.643, 7.459, 2.399], [11.577, 3.886, 5.233], [13.533, 7.493, 13.209], [7.449, 11.543, 9.556], [1.095, 10.381, 13.058], [12.407, 11.607, 6.126], [1.664, 1.239, 8.577], [6.255, 14.391, 2.344], [9.357, 1.713, 5.638], [2.803, 12.452, 10.536], [7.653, 8.938, 3.383], [2.596, 4.512, 9.165], [12.122, 9.944, 8.68]], "In": [[7.189, 3.079, 1.033], [1.725, 0.298, 2.582], [10.912, 6.073, 11.596], [6.85, 10.007, 6.328], [8.144, 4.151, 10.628], [8.76, 4.711, 6.871], [10.523, 1.755, 12.623], [3.654, 12.999, 14.31], [13.195, 4.242, 0.466], [13.906, 0.171, 13.503], [4.242, 9.042, 11.729], [4.744, 11.54, 3.352], [4.259, 8.063, 4.452], [11.368, 12.389, 12.385]], "Se": [[10.818, 9.938, 6.702], [10.371, 5.903, 5.251], [7.023, 7.489, 5.175], [6.606, 0.404, 7.55], [9.156, 8.342, 1.62], [12.797, 12.476, 0.234], [9.339, 3.914, 14.247], [14.023, 11.198, 4.414], [3.191, 5.794, 5.189], [2.085, 8.915, 3.099], [11.413, 5.58, 1.781], [3.825, 6.504, 8.846], [11.378, 8.335, 12.974], [5.846, 12.626, 8.187], [0.853, 4.109, 2.003], [7.543, 9.363, 8.714], [0.168, 7.627, 0.907], [10.785, 2.819, 7.289], [5.334, 6.381, 13.793], [8.302, 1.032, 2.18], [0.584, 5.166, 8.111], [11.463, 13.553, 5.123], [10.735, 6.893, 9.116], [14.032, 10.457, 0.485], [3.443, 2.654, 7.93], [2.523, 1.74, 4.605], [6.685, 8.025, 11.77], [4.33, 10.353, 5.771], [3.313, 10.258, 13.902], [5.594, 13.744, 4.479], [5.525, 9.12, 2.259], [8.292, 10.958, 4.371], [4.227, 13.782, 11.812], [3.356, 6.679, 12.561], [14.09, 1.079, 7.285], [13.421, 5.232, 12.43], [9.391, 12.857, 13.931], [7.804, 9.87, 12.776], [13.697, 0.409, 3.388], [10.657, 2.272, 3.751], [7.297, 2.832, 5.738], [13.895, 4.072, 4.881], [6.547, 2.164, 10.875], [0.816, 2.076, 10.689], [13.501, 11.801, 8.255], [11.141, 9.37, 2.352], [5.268, 2.079, 14.057], [0.662, 12.257, 11.67], [13.361, 7.325, 4.653], [6.085, 12.518, 0.909], [7.926, 0.974, 9.366], [1.294, 8.877, 7.061], [7.687, 5.893, 8.839], [10.639, 10.497, 10.614], [8.503, 5.649, 12.878], [2.683, 3.739, 0.595], [2.378, 13.404, 8.406], [12.156, 1.82, 0.277], [2.39, 3.705, 11.381], [6.545, 11.594, 11.798], [10.662, 3.441, 10.656], [9.3, 13.83, 6.148], [2.458, 12.266, 2.192], [9.685, 12.45, 9.576], [0.655, 8.495, 11.696], [8.427, 0.205, 12.741], [4.146, 5.583, 1.375], [4.552, 1.534, 1.823], [12.949, 7.779, 9.087], [1.809, 0.775, 14.359], [3.385, 10.313, 9.675], [12.388, 0.091, 11.315], [6.026, 4.876, 2.593]]}}, "structure_relaxed_by_dft": {"cubic_cell_side_angstrom": 14.399, "positions_angstrom": {"Ge": [[0.531, 9.041, 4.788], [0.18, 1.837, 5.036], [2.103, 6.565, 7.091], [12.6, 7.487, 2.349], [11.532, 3.988, 5.154], [13.507, 7.495, 13.13], [7.451, 11.503, 9.564], [1.112, 10.383, 13.061], [12.321, 11.551, 6.134], [1.618, 1.201, 8.526], [6.099, 14.354, 2.534], [9.327, 1.743, 5.533], [2.797, 12.442, 10.421], [7.62, 8.949, 3.414], [2.553, 4.448, 9.225], [12.067, 9.826, 8.678]], "In": [[7.336, 2.914, 1.147], [1.713, 0.352, 2.599], [10.902, 5.958, 11.564], [6.775, 10.05, 6.401], [8.142, 4.026, 10.657], [8.714, 4.723, 6.877], [10.556, 1.612, 12.537], [3.588, 13.119, 14.281], [13.234, 4.236, 0.465], [14.102, 0.188, 13.115], [4.37, 9.279, 11.736], [4.589, 11.436, 3.358], [4.267, 7.948, 4.471], [11.47, 12.234, 12.382]], "Se": [[10.71, 9.888, 6.729], [10.264, 5.969, 5.208], [7.007, 7.507, 5.248], [6.617, 0.413, 7.454], [9.103, 8.422, 1.589], [12.917, 12.616, 0.183], [9.458, 3.696, 14.231], [13.956, 11.189, 4.426], [3.139, 5.693, 5.19], [2.106, 8.871, 3.101], [11.396, 5.59, 1.723], [3.742, 6.47, 8.879], [11.333, 8.281, 12.887], [5.928, 12.533, 8.069], [0.982, 4.363, 2.007], [7.461, 9.29, 8.824], [0.181, 7.7, 0.867], [10.757, 2.868, 7.19], [5.289, 6.144, 12.922], [8.257, 0.825, 2.392], [0.548, 5.018, 8.108], [11.436, 13.527, 5.146], [10.615, 6.794, 9.092], [13.928, 10.429, 0.442], [3.465, 2.58, 8.023], [2.499, 1.747, 4.67], [6.587, 7.906, 12.043], [4.23, 10.246, 5.788], [3.334, 10.334, 13.922], [5.343, 13.662, 4.611], [5.499, 9.026, 2.25], [8.183, 11.002, 4.386], [4.126, 13.831, 11.711], [3.134, 6.912, 12.375], [14.006, 1.065, 7.245], [13.455, 5.224, 12.369], [9.338, 12.589, 13.957], [8.077, 10.582, 13.131], [13.625, 0.556, 3.3], [10.623, 2.375, 3.651], [7.25, 2.838, 5.665], [13.878, 4.146, 4.861], [6.727, 1.884, 11.001], [0.68, 2.065, 10.636], [13.461, 11.677, 8.249], [11.112, 9.41, 2.298], [5.356, 2.045, 14.103], [0.648, 12.212, 11.602], [13.304, 7.342, 4.602], [5.957, 12.551, 0.994], [8.035, 0.945, 9.216], [1.219, 8.776, 7.072], [7.502, 5.74, 8.881], [10.576, 10.399, 10.621], [8.531, 5.465, 12.951], [2.842, 4.043, 0.594], [2.278, 13.327, 8.299], [12.349, 1.784, 0.111], [2.343, 3.536, 11.424], [6.5, 11.684, 11.822], [10.676, 3.342, 10.594], [9.273, 13.845, 6.194], [2.33, 12.258, 2.168], [9.656, 12.41, 9.606], [0.669, 8.529, 11.622], [8.373, 0.054, 12.774], [4.43, 5.701, 1.309], [4.509, 1.628, 1.904], [12.851, 7.624, 9.008], [1.883, 0.898, 14.323], [3.407, 10.304, 9.609], [12.281, 14.362, 11.13], [6.206, 4.884, 2.564]]}}, "run_times": ["melt and quench on a learned NEP in LAMMPS, and an anneal on PET-MAD-S 1.6, 6 runs (97 to 103 atoms): 754 to 1,116 s each on 4 vCPUs (AMD EPYC, Intel Xeon).", "r²SCAN+rVV10 relaxation in VASP, 6 runs (97 to 103 atoms): 331 to 2,547 s each on 16 vCPUs (AMD EPYC, Intel Xeon).", "r²SCAN response to a field in VASP, 2 runs (97 atoms): 1,744 to 2,963 s each on 16 vCPUs (AMD EPYC).", "r²SCAN+rVV10 force constants in VASP, 2 runs (97 atoms): 791 to 921 s each on 16 vCPUs (AMD EPYC).", "r²SCAN+rVV10 elastic constants in VASP, 6 runs (97 to 103 atoms): 786 to 1,270 s each on 16 vCPUs (AMD EPYC).", "HSE06 levels in VASP, 4 runs (97 to 103 atoms): 256 to 1,382 s each on 16 vCPUs (AMD EPYC, Intel Xeon).", "r²SCAN optical spectrum in VASP, 4 runs (97 to 103 atoms): 442 to 996 s each on 16 vCPUs (AMD EPYC, Intel Xeon).", "r²SCAN response to a field in VASP, with no result, 2 runs: 95 to 142 s each on 16 vCPUs (AMD EPYC, Intel Xeon)."]}